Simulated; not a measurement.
{"formula": "MgZrSb", "space_group": "P4/nmm", "property": "Bader charges", "method": {"name": "r²SCAN, with Bader's analysis of an all-electron density by linearised augmented plane waves (LAPW), on the structure that was relaxed by PAW", "program": "The DFT code, after a first analysis in the DFT code", "known_error": "LAPW is used since a first analysis by PAW showed a very flat density between the atoms. There a small change of the density can create, remove or multiply the electrons outside the atoms, and the DFT code warns that even a small error or strain can change an atom's charge by over 1 e. We give no figure for LAPW's own error, and these values are for one functional, one volume and one k-mesh, and for its default basis. A larger basis can still change or remove a faint maximum."}, "notes": ["A Bader charge is not an oxidation state: in a salt it's usually smaller, and in an alloy it also counts how the atoms share the space.", "Our own script averages the atoms' charges, and gives any maximum of the density on a bond between two like atoms of a non-metal or metalloid to those atoms.", "Electrons between the atoms, as in an electride, count as an atom's unless the density has a maximum there.", "The values leave out spin–orbit coupling."], "structure": {"origin_choice": 2, "cell": {"a": 4.344, "c": 7.407}, "sites": [["Mg", "2c", 0.25, 0.25, 0.3237], ["Zr", "2a", 0.75, 0.25, 0], ["Sb", "2c", 0.25, 0.25, 0.7126]], "relaxed_in": "r²SCAN", "starting_structure": "a calculated one from the Alexandria database"}, "values": {"mean_charges_e": {"Mg": 1.53, "Zr": 0.58, "Sb": -2.04}, "mean_basin_volumes_Å3": {"Mg": 7.2, "Zr": 20.1, "Sb": 42.0}, "electrons_outside_the_atoms_per_formula_unit": 0.07}, "ground_state": {"method": "r²SCAN", "program": "dft", "energy_above_hull_meV_per_atom": 0, "magnetic_order": "none"}, "notes_on_the_results": {"notes": ["The density has maxima away from the nuclei, whose 0.07 electrons per formula unit belong to no atom.", "Those maxima are faint: on the way to a nearby nucleus the density falls by at most 0.38%. The charges of a formula unit's atoms add up to the electrons outside the atoms, and so depend on them too.", "No other run in this record confirms LAPW's figures."]}, "run_times": {"this_property": ["r²SCAN single point with Bader charges (6 atoms, 640 k-points): 19 s on 4 vCPUs (AMD EPYC).", "r²SCAN all-electron LAPW single point with Bader charges (6 atoms, 640 k-points): 53 s on 4 vCPUs (Intel Xeon).", "Together these used 4.8 vCPU-minutes."]}}